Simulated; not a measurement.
{"formula": "PtSn6Sb", "space_group": "C2/m", "property": "Mössbauer parameters", "of": {"nucleus": "119Sn"}, "method": {"name": "r²SCAN", "program": "dft", "known_error": "In our tests its isomer shifts missed 27 measured ones by 0.12 mm/s on average, and its splittings were typically a quarter off, and too large for tin(II)."}, "notes": ["The parameters are for atoms at rest. Velocities are for the γ ray of 23.87 keV. The splitting has the sign of eQVzz, for the excited level's tabulated quadrupole moment Q of −132 mb (Stone, IAEA, INDC(NDS)-0833, 2021). A site's number counts its element's sites in the structure's order.", "The isomer shift is against CaSnO₃ or SnO₂, from the density at the nucleus by a straight line that is fitted to the measured shifts of 27 sites. How well it ranks similar crystals hasn't been tested.", "Spin–orbit coupling is left out, which can move the gradients at and beside Pt, Sn and Sb. In our tests it moved some heavy elements' by next to nothing, and Bi's in Bi₂Se₃ by over half.", "The remaining notes are on the crystal's structure and ground state.", "r²SCAN puts grey tin, the reference for Sn, about 0.1 eV per atom too far below white tin, the metal (against the real difference in Mehl et al., arXiv:2010.07168). So a metal's formation energy can be about 0.1 eV too high for each Sn atom, as our fit to measured intermetallics also finds, with a wide scatter. That changes its energy above the hull only where elemental Sn is a competing phase."], "values": {"sites": {"Sn1": {"isomer_shift_mm_per_s": 2.64, "quadrupole_splitting_mm_per_s": 1.76, "Vzz_1e21_V_per_m2": -20.0, "asymmetry": 0.63, "Vzz_axis": "at 38° to its shortest bond (to Sn)"}, "Sn2": {"isomer_shift_mm_per_s": 2.18, "quadrupole_splitting_mm_per_s": -1.62, "Vzz_1e21_V_per_m2": 18.6, "asymmetry": 0.55, "Vzz_axis": "at 87° to its shortest bond (to Pt)"}, "Sn3": {"isomer_shift_mm_per_s": 2.37, "quadrupole_splitting_mm_per_s": -1.49, "Vzz_1e21_V_per_m2": 16.6, "asymmetry": 0.72, "Vzz_axis": "at 73° to its shortest bond (to Pt)"}, "Sn4": {"isomer_shift_mm_per_s": 2.32, "quadrupole_splitting_mm_per_s": -1.47, "Vzz_1e21_V_per_m2": 16.4, "asymmetry": 0.71, "Vzz_axis": "at 71° to its shortest bond (to Pt)"}}, "mean_isomer_shift_mm_per_s": 2.37}, "structure": {"cell": {"a": 13.952, "b": 9.72, "c": 9.802, "beta": 134.32}, "sites": [["Pt", "4e", 0.25, 0.25, 0], ["Sn", "4i", 0.1151, 0, 0.4805], ["Sn", "4i", 0.1843, 0, 0.8382], ["Sn", "8j", 0.0235, 0.3497, 0.6717], ["Sn", "8j", 0.1443, 0.1511, 0.123], ["Sb", "4f", 0.25, 0.25, 0.5]], "relaxed_in": "r²SCAN", "starting_structure": "a calculated one from the Alexandria database"}, "ground_state": {"method": "r²SCAN", "program": "dft", "energy_above_hull_meV_per_atom": 120, "magnetic_order": "none"}, "notes_on_the_results": {"notes": ["By Löwdin's projections, Sn1's valence shell holds 1.60 s and 2.34 p electrons, of which the p orbital along the axis of Vzz holds 0.93 electrons, and the two across it 0.71 each on average; Sn2's valence shell holds 1.53 s and 2.51 p electrons, of which the p orbital along the axis of Vzz holds 0.72 electrons, and the two across it 0.90 each on average; Sn3's valence shell holds 1.56 s and 2.45 p electrons, of which the p orbital along the axis of Vzz holds 0.70 electrons, and the two across it 0.87 each on average. These counts move charge from anions to cations, so they compare only between sites with like neighbours, and to about 0.03 electron. In our tests such counts followed large changes of a gradient, but not always those of about 10%. In a few test crystals an s electron was worth about +3.6 mm/s of shift, and a p electron −0.4."]}, "run_times": {"this_property": ["r²SCAN single point with electric field gradients, 2 runs (16 atoms): 18 s (192 k-points) and 55 s (448 k-points) on 16 vCPUs (Intel Xeon).", "r²SCAN single point (16 atoms, 192 k-points): 71 s on 16 vCPUs (Intel Xeon).", "Together these used 38 vCPU-minutes."]}}